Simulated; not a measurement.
{"formula": "Na2CoF4", "space_group": "Pbam", "property": "band gap", "method": {"name": "HSE06, without phonons or spin–orbit coupling", "program": "dft", "known_error": "In our tests on 44 magnetic insulators of 3d metals, HSE06 missed the measured gap, mostly an edge of absorption, by 0.7 eV on average, and was usually too wide."}, "notes": ["Excitations within a partly filled d shell can absorb light far below this gap.", "Coordinates of k are in the reciprocal axes of the conventional cell.", "The remaining notes are on the crystal's structure and ground state.", "r²SCAN+U can choose the wrong magnetic order, or give one to a crystal that really has none."], "caution": "The crystal's structure or ground state is in some doubt; see the notes after the results.", "structure": {"cell": {"a": 5.561, "b": 9.491, "c": 3.185}, "sites": [["Na", "4g", 0.0696, 0.319, 0], ["Co", "2b", 0, 0, 0.5], ["F", "4g", 0.2304, 0.0436, 0], ["F", "4h", 0.1369, 0.8051, 0.5]], "relaxed_in": "r²SCAN+U (U = 2.3 eV on Co)", "starting_structure": "a guess, made by putting other elements into another crystal's structure, and relaxing or resizing it with learned potentials"}, "values": {"band_gap_eV": 5.08, "gap_type": "direct", "valence_top_at": "zone-boundary point k = (0, 0, 0.5)", "conduction_bottom_at": "zone-boundary point k = (0, 0, 0.5)", "least_direct_gap_eV": 5.08, "sizes_of_the_largest_moments_within_atomic_spheres_μB": {"Co": 2.64}}, "ground_state": {"method": "r²SCAN+U", "program": "dft", "energy_above_hull_meV_per_atom": 0, "band_gap_eV": 3.92, "magnetic_order": "antiferromagnetic", "kind_of_order_is_decided_in_this_method": false}, "notes_on_the_results": {"notes": ["The remaining notes are on the crystal's structure and ground state.", "The magnetic order is undecided, since the lowest states are too close to rank with confidence."]}, "run_times": {"this_property": ["HSE06 single point with band energies (14 atoms, 30 k-points, bands at 6 k-points, spin-polarised): 49 s on 16 vCPUs (Intel Xeon)."]}}